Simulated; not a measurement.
{"formula": "IrMoO6", "space_group": "P2_1/c", "property": "Mössbauer parameters", "of": {"nucleus": "193Ir"}, "method": {"name": "r²SCAN", "program": "dft", "known_error": "These runs use the DFT code's usual PAW data, as the ground state did."}, "notes": ["The hyperfine field rests on the calculated magnetic order, leaves out its orbital and dipolar parts, which can be as large, and isn't given as a value. It has hardly been tested at this nucleus, and may be several times off.", "Spin–orbit coupling is left out, which can move the gradients at and beside Ir. In our tests it moved some heavy elements' by next to nothing, and Bi's in Bi₂Se₃ by over half.", "The gradients are those of the magnetic state, whose order, uneven filling of the orbitals or slight distortion can give a site a gradient or an asymmetry that the structure's symmetry forbids.", "The gradient at Ir depends on how its open d shell is filled, which spin–orbit coupling, left out here, can change. In our tests on four salts of Fe with nearly degenerate d orbitals, the splittings were mostly 1.6 to 3 times too large.", "The remaining notes are on the crystal's structure and ground state.", "Without a U, r²SCAN can turn an insulating oxide or halide with moments into a metal.", "The magnetic orders were compared without spin–orbit coupling, which is strong on Ir, and can change which is lowest.", "r²SCAN can give a metal moments that are too large, or that the real one lacks, and can choose the wrong order."], "values": {"sites": {"Ir": {"isomer_shift_mm_per_s": 0.88, "quadrupole_splitting_mm_per_s": -0.1, "Vzz_1e21_V_per_m2": -0.63, "asymmetry": 0.49, "Vzz_axis": "at 21° to its shortest bond (to O)", "contact_hyperfine_field_T": null}}}, "structure": {"cell": {"a": 5.203, "b": 5.255, "c": 9.076, "beta": 124.97}, "sites": [["Ir", "2a", 0, 0, 0], ["Mo", "2d", 0.5, 0, 0.5], ["O", "4e", 0.1799, 0.2101, 0.472], ["O", "4e", 0.2625, 0.709, 0.4718], ["O", "4e", 0.3053, 0.0081, 0.2494]], "relaxed_in": "r²SCAN", "starting_structure": "a calculated one from the Alexandria database"}, "ground_state": {"method": "r²SCAN", "program": "dft", "energy_above_hull_meV_per_atom": 123, "magnetic_order": "antiferromagnetic"}, "notes_on_the_results": {"notes": ["The parameters are for atoms at rest. Velocities are for the γ ray of 73 keV. The splitting has the sign of eQVzz, for the ground level's tabulated quadrupole moment Q of +751 mb (Stone, IAEA, INDC(NDS)-0833, 2021).", "At Ir, a coarser mesh of k-points changes the quadrupole splitting by 0.01 mm/s.", "At Ir the calculation gives a contact hyperfine field of size 51.5 T.", "By Löwdin's projections in the DFT code, Ir's d orbitals hold 6.51 electrons, and dxy + dx²−y² − (dxz + dyz)/2 − dz² is −0.01, with z along the axis of Vzz. These counts move charge from anions to cations, so they compare only between sites with like neighbours, and to about 0.03 electron. A positive imbalance makes Vzz more positive, but uneven p orbitals, which aren't counted, often outweigh it.", "The isomer shift is against Ir metal, from the density at the nucleus by a straight line that is fitted to the measured shifts of 7 sites. So few sites make the known error itself unsure, and five of them are complex ions, which we calculated in salts of our own choice.", "The remaining notes are on the crystal's structure and ground state.", "Spin–orbit coupling takes the ground state's density of states at the Fermi level from 0.15 to 0.21 per eV per atom."]}, "run_times": {"this_property": ["r²SCAN single point with electric field gradients (16 atoms, 864 k-points, spin-polarised): 86 s on 16 vCPUs (Intel Xeon).", "r²SCAN single point with electric field gradients on a coarser k-mesh as a check (16 atoms, 420 k-points, spin-polarised): 50 s on 16 vCPUs (Intel Xeon).", "r²SCAN single point (16 atoms, 420 k-points, spin-polarised): 80 s on 16 vCPUs (AMD EPYC).", "Together these used 58 vCPU-minutes."]}}